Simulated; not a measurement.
{"formula": "Ni20Al3B6", "space_group": "Fm-3m", "property": "Raman spectrum", "method": {"name": "harmonic modes at Γ, from force constants by perturbation theory in r²SCAN", "program": "The DFT code, with our own scripts for the modes and their symmetries", "known_error": "In our tests on 8 metals, half of 23 measured Raman lines were met within 2.1%, but three were 13 to 15% off."}, "notes": ["Only a few kinds of bond are examined in naming a mode's motion, so it may also stretch others.", "The lines' areas aren't calculated.", "The k-points can move a metal's low modes far: in our tests a denser mesh raised one by half in one metal, and made a large imaginary one real in another."], "caution": "Some of these results are doubtful; see the notes after them.", "values": {"lines_allowed_by_symmetry": 13, "strongest_line_cm-1": null, "strongest_line_percent_of_area": null, "strongest_line_efficiency_1e-9_per_cm_per_sr": null, "total_efficiency_1e-9_per_cm_per_sr": null, "lines": [{"frequency_cm-1": 134, "symmetry": "T2g", "kinetic_energy_and_motion": "Ni 74%, Al 25%"}, {"frequency_cm-1": 189, "symmetry": "Eg", "kinetic_energy_and_motion": "Ni 92%"}, {"frequency_cm-1": 199, "symmetry": "T2g", "kinetic_energy_and_motion": "Ni 96%"}, {"frequency_cm-1": 260, "symmetry": "T2g", "kinetic_energy_and_motion": "Ni 88%"}, {"frequency_cm-1": 269, "symmetry": "A1g", "kinetic_energy_and_motion": "Ni 98%"}, {"frequency_cm-1": 276, "symmetry": "Eg", "kinetic_energy_and_motion": "Ni 97%"}, {"frequency_cm-1": 288, "symmetry": "T2g", "kinetic_energy_and_motion": "Ni 95%"}, {"frequency_cm-1": 303, "symmetry": "A1g", "kinetic_energy_and_motion": "Ni 99%"}, {"frequency_cm-1": 305, "symmetry": "T2g", "kinetic_energy_and_motion": "Al 55%, Ni 45%"}, {"frequency_cm-1": 315, "symmetry": "Eg", "kinetic_energy_and_motion": "Ni 99%"}, {"frequency_cm-1": 488, "symmetry": "Eg", "kinetic_energy_and_motion": "B 87%; stretches Ni–B"}, {"frequency_cm-1": 536, "symmetry": "A1g", "kinetic_energy_and_motion": "B 98%; stretches Ni–B"}, {"frequency_cm-1": 581, "symmetry": "T2g", "kinetic_energy_and_motion": "B 98%; stretches Ni–B"}], "optical_modes_by_where_symmetry_allows_them": {"Raman": "3A1g + 4Eg + 6T2g", "infrared": "8T1u", "neither Raman nor infrared": "A2g + 2A2u + 2Eu + 4T1g + 4T2u"}}, "structure": {"cell": {"a": 10.381}, "sites": [["Ni", "32f", 0.3825, 0.3825, 0.3825], ["Ni", "48h", 0, 0.1691, 0.1691], ["Al", "4a", 0, 0, 0], ["Al", "8c", 0.25, 0.25, 0.25], ["B", "24e", 0.2741, 0, 0]], "relaxed_in": "r²SCAN", "starting_structure": "a calculated one from the Materials Project"}, "ground_state": {"method": "r²SCAN", "program": "dft", "energy_above_hull_meV_per_atom": 0, "magnetic_order": "none"}, "notes_on_the_results": {"notes": ["In r²SCAN the crystal has no gap, so any laser would be in resonance.", "A separate calculation of its harmonic spectrum, by frozen waves, found no imaginary mode at its own wavevectors."]}, "run_times": {"this_property": ["r²SCAN DFPT Γ-point phonons with their ground state (29 atoms, 7×7×7 k-mesh): 2.5 h on 16 vCPUs (AMD EPYC)."]}}